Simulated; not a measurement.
{"formula": "SrRh2Ga2", "space_group": "Fddd", "property": "surface energy and work function", "of": {"face": "(0 1 0)", "termination": "Ga, with SrRh2 at 0.73 Å beneath it as cut"}, "method": {"name": "r²SCAN on a slab", "program": "dft", "known_error": "In our r²SCAN tests, work functions were 0.2 eV too low on average and up to 0.7 (37 faces of 16 crystals), and five elements' mean surface energies within 21% of measurement; compounds' are untested."}, "notes": ["The surface stress is rough: in our test on one face of a metal, it went from 0.8 to 1.9 N/m with the mesh and the thickness.", "The cut breaks 15.5 Sr–Ga (3.36 to 3.46 Å), 10.3 Rh–Ga (2.46 Å), 10.3 Sr–Rh (3.49 Å) and 5.2 Rh–Rh (3.01 Å) bonds per nm², for the two new faces together.", "The slab is bare and stoichiometric. A learned potential (PET-OMat) chose its cut and starting positions, from which r²SCAN relaxed it. A reconstruction may have been missed, and no other thickness was tried."], "caution": "The crystal's structure or ground state is in some doubt; see the notes after the results.", "structure": {"origin_choice": 2, "cell": {"a": 5.785, "b": 10.507, "c": 13.393}, "sites": [["Sr", "8a", 0.125, 0.125, 0.125], ["Rh", "16g", 0.125, 0.125, 0.5082], ["Ga", "16f", 0.125, 0.4448, 0.125]], "relaxed_in": "r²SCAN", "starting_structure": "a calculated one from the Materials Project", "slab": {"atoms": 30, "thickness_A": 15.8, "surface_cell": {"a": 5.79, "b": 7.29, "gamma": 66.6}}}, "values": {"surface_energy_J_per_m2": 1.46, "work_function_eV": 3.92, "tensile_surface_stress_averaged_over_directions_N_per_m": 1.8, "outer_atoms_move_out_from_slab_middle_A": {"Ga": -0.15}}, "ground_state": {"method": "r²SCAN", "program": "dft", "energy_above_hull_meV_per_atom": 0, "magnetic_order": "none"}, "notes_on_the_results": {"notes": ["The remaining notes are on the crystal's structure and ground state.", "The ground state's bands, in r²SCAN, touch or overlap only slightly, and that functional can close a real gap."]}, "run_times": {"this_property": ["The learned potential PET-OMat, first guess at the structure, which DFT may not use (10 atoms): 10 s on 4 vCPUs (AMD EPYC).", "The learned potential PET-OMat, screening and relaxations of candidate slabs, 3 runs (at most 128 atoms): from 36 s (1 face) to 4.1 min (14 faces) on 16 vCPUs, summing to 5.5 min.", "r²SCAN relaxation in a fixed cell, 3 runs (cell with vacuum): from 40 s (20 atoms, 49 k-points, 4 steps) to 68 s (30 atoms, 35 k-points, 5 steps) on 16 vCPUs (AMD EPYC), summing to 2.5 min.", "r²SCAN single point, 5 runs: from 15 s (10 atoms, 10×10×10 k-mesh) to 82 s (30 atoms, 80 k-points, cell with vacuum) on 16 vCPUs (AMD EPYC), summing to 4.5 min.", "r²SCAN single point (10 atoms, 1,120 k-points): 5.2 min on 4 vCPUs (Intel Xeon Platinum 8175M).", "Together these used 3.7 vCPU-hours.", "These runs were for 3 cuts of its faces together."]}}